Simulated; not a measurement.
{"formula": "Ca3Al2P4", "space_group": "C2/c", "property": "Seebeck coefficient against doping and temperature", "of": {"carriers": "holes"}, "method": {"name": "Boltzmann equation at a constant relaxation time, on r²SCAN's bands with spin–orbit coupling", "program": "The DFT code and BoltzTraP2 26.3.1"}, "notes": ["BoltzTraP2 interpolated the bands from 190 k-points that symmetry leaves distinct, and misses further points near the edges by about 1 meV.", "Each mass is that of one parabolic band with as many holes and the same conductivity or Seebeck coefficient.", "The values without an axis are for grains of all orientations side by side. In so low a symmetry the axes are the conductivity's principal ones, which are found anew at each doping and temperature.", "While one sign of carrier conducts, the coefficient depends on how the relaxation time changes with energy, and not on its length. The second set of values has scattering in proportion to the density of states, which in doped crystals missed measurements by more, nearly always falling short, and sometimes had the wrong sign.", "The highest power factor is sought among the dopings of 10¹⁷ to 10²¹ per cm³ that give the coefficient the carriers' own sign, and leave the Fermi level within 0.5 eV of the gap.", "Doping only moves the Fermi level in the static crystal's bands, which is crude at 10²¹ per cm³. Phonon drag and polarons are left out, and whether the crystal can be so doped or so heated isn't calculated.", "The remaining notes are on the crystal's structure and ground state.", "The gap in r²SCAN is typically 20 to 30% too narrow, by our tests."], "caution": "Some of these results are doubtful; see the notes after them.", "values": {"net_doping_per_cm3": [1e+18, 1e+19, 1e+20, 1e+21], "seebeck_coefficient_microvolt_per_K": {"300 K": [406, 216, 74, 21], "600 K": [504, 309, 137, 46], "900 K": [566, 370, 187, 71]}, "seebeck_coefficient_with_scattering_by_density_of_states_microvolt_per_K": {"300 K": [346, 162, 34, -23], "600 K": [438, 244, 76, -25], "900 K": [494, 297, 115, -17]}, "seebeck_coefficient_by_axis_microvolt_per_K": {"best conducting": {"300 K": [404, 215, 72, 18], "600 K": [500, 304, 131, 37], "900 K": [559, 362, 178, 57]}, "second": {"300 K": [410, 221, 80, 17], "600 K": [513, 318, 147, 42], "900 K": [577, 381, 198, 72]}, "third": {"300 K": [406, 216, 77, 36], "600 K": [509, 314, 145, 73], "900 K": [582, 385, 207, 107]}}, "conductivity_over_relaxation_time_1e18_per_ohm_m_s": {"300 K": [0.064, 0.62, 5.2, 26], "600 K": [0.054, 0.54, 4.7, 25], "900 K": [0.046, 0.45, 4.1, 23]}, "conductivity_over_relaxation_time_by_axis_1e18_per_ohm_m_s": {"best conducting": {"300 K": [0.13, 1.2, 9.9, 42], "600 K": [0.1, 1.0, 8.8, 40], "900 K": [0.086, 0.85, 7.5, 37]}, "second": {"300 K": [0.039, 0.39, 3.4, 21], "600 K": [0.035, 0.35, 3.2, 19], "900 K": [0.031, 0.31, 2.9, 18]}, "third": {"300 K": [0.026, 0.26, 2.2, 15], "600 K": [0.023, 0.22, 2.0, 14], "900 K": [0.02, 0.2, 1.8, 14]}}, "undoped_seebeck_coefficient_microvolt_per_K": {"900 K": 220}, "undoped_seebeck_coefficient_with_scattering_by_density_of_states_microvolt_per_K": {"900 K": 576}, "undoped_seebeck_coefficient_by_axis_microvolt_per_K": {"best conducting": {"900 K": 406}, "second": {"900 K": 96}, "third": {"900 K": -144}}, "undoped_conductivity_over_relaxation_time_1e18_per_ohm_m_s": {"900 K": 0.00034}, "undoped_conductivity_over_relaxation_time_by_axis_1e18_per_ohm_m_s": {"best conducting": {"900 K": 0.00056}, "second": {"900 K": 0.00025}, "third": {"900 K": 0.0002}}, "undoped_carriers_of_each_sign_per_cm3": {"900 K": 4600000000000000.0}, "fermi_level_below_the_valence_band_top_eV": {"300 K": [-0.06, 0.01, 0.13, 0.44], "600 K": [-0.17, -0.05, 0.11, 0.42], "900 K": [-0.32, -0.14, 0.07, 0.39]}, "conductivity_mass_in_electron_masses": {"300 K": [0.44, 0.45, 0.54, 1.1], "600 K": [0.52, 0.53, 0.6, 1.1], "900 K": [0.62, 0.62, 0.69, 1.2]}, "seebeck_mass_in_electron_masses": {"300 K": [0.51, 0.51, 0.55, 0.71], "600 K": [0.54, 0.55, 0.58, 0.76], "900 K": [0.59, 0.59, 0.62, 0.81]}, "highest_power_factor_over_relaxation_time_1e10_W_per_m_K2_s": {"300 K": 3.4, "600 K": 8.8, "900 K": 15}, "doping_at_that_power_factor_per_cm3": {"300 K": 3e+19, "600 K": 9e+19, "900 K": 2e+20}, "seebeck_coefficient_at_that_power_factor_microvolt_per_K": {"300 K": 137, "600 K": 144, "900 K": 147}, "gap_of_these_bands_eV": 1.55}, "structure": {"cell": {"a": 12.631, "b": 9.821, "c": 6.46, "beta": 90.39}, "sites": [["Ca", "4e", 0, 0.0986, 0.25], ["Ca", "8f", 0.1206, 0.3708, 0.972], ["Al", "8f", 0.2037, 0.124, 0.5892], ["P", "8f", 0.1136, 0.3281, 0.4765], ["P", "8f", 0.1558, 0.0859, 0.9359]], "relaxed_in": "r²SCAN", "starting_structure": "a calculated one from the Materials Project"}, "ground_state": {"method": "r²SCAN", "program": "dft", "energy_above_hull_meV_per_atom": 0, "magnetic_order": "none"}, "notes_on_the_results": {"notes": ["The bands have a gap of 1.55 eV, against a gap of 1.56 eV without spin–orbit coupling.", "Within 0.3 eV of their top, the valence bands have maxima at Γ (one valley).", "The undoped values hang on the gap, and the coefficient above all on the assumption that electrons and holes have the same relaxation time. At 900 K they hold only for a perfect crystal, since a real one's defects can outnumber so few carriers. At 900 K the coefficient can be tens of μV/K off, since the sums count no state over 18 kT from the Fermi level. At 300 and 600 K the gap is too wide for the sums to give them."], "on_the_method": {"known_error": "In our only tests with gaps over 1 eV in r²SCAN, on three oxides and TiCoSb, whose gaps reach 2.2 eV, it fell short of all 14 measured coefficients, typically by a third."}}, "run_times": {"this_property": ["r²SCAN+SOC single point with band energies, 3 runs (18 atoms, 24 k-points): from 24 s (bands at 30 k-points) to 43 s (bands at 112 k-points) on 16 vCPUs (AMD EPYC), summing to 1.7 min.", "BoltzTraP2, band interpolation and Boltzmann transport (18 atoms, 11 bands, 190 irreducible k-points): 4 s on 4 vCPUs (AMD EPYC).", "BoltzTraP2, band interpolation and search for valleys (18 atoms, 11 bands, 190 irreducible k-points): 3 s on 4 vCPUs (AMD EPYC).", "Together these used 28 vCPU-minutes."]}}